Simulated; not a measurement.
{"formula": "Ca2InSbO6", "space_group": "P2_1/c", "property": "phonon spectrum", "method": {"name": "harmonic phonons by finite displacements in r²SCAN", "program": "The DFT code for the forces and phonopy 4.13 for the interpolation, with our own scripts for the force constants and sums", "known_error": "In our tests of r²SCAN on insulators without moments, the highest optical frequency at Γ, without any longitudinal shift, was typically 1.3% from the measured one (91 crystals) and the entropy at 298 K 1.2% (62), with nine in ten within about 6 and 4%, but one soft polar mode was 30% too low."}, "notes": ["The force constants are from frozen waves at 8 distinct wavevectors, on a superlattice that is at least 11 Å across.", "The LO–TO splitting is from Born charges and ε∞ found by perturbation theory with r²SCAN.", "The optical frequencies at Γ are without the shift of the longitudinal modes.", "The sums over the modes are given whether or not the crystal survives to each temperature, and leave out anharmonicity and thermal expansion.", "An instability between the calculated wavevectors could be missed, as could a weak one to a uniform strain.", "The Debye temperature is that of a Debye spectrum with the same mean frequency, and can lie far from the usual one, which rests on the sound waves.", "The dispersion's lines are in the reciprocal axes of the conventional cell, and run from Γ up to the wave that doubles the primitive cell. A point with * is interpolated, which is least sure for the lowest branches, and can make a real mode imaginary. At ζ = 0 the longitudinal modes have their shift for that direction.", "Wavevectors q are in the reciprocal axes of the conventional cell.", "The values leave out spin–orbit coupling.", "The remaining notes are on the crystal's structure and ground state.", "The gap in r²SCAN is typically 20 to 30% too narrow, by our tests."], "values": {"has_imaginary_modes": false, "highest_frequency_cm-1": 726, "optical_frequencies_at_gamma_cm-1": [99, 109, 132, 140, 145, 154, 157, 159, 164, 169, 188, 192, 196, 197, 207, 212, 213, 215, 222, 225, 244, 258, 262, 267, 269, 278, 286, 311, 312, 315, 317, 336, 366, 367, 372, 384, 389, 398, 428, 431, 435, 435, 441, 466, 488, 516, 523, 524, 611, 613, 617, 623, 636, 644, 678, 709, 720], "highest_longitudinal_frequency_at_gamma_cm-1": 726, "frequencies_at_zone_boundary_cm-1": {"q = (0, 0, 1/2)": [71, 71, 80, 80, 120, 120, 134, 134, 154, 154, 175, 175, 180, 180, 184, 184, 198, 198, 209, 209, 231, 231, 240, 240, 261, 261, 272, 272, 289, 289, 302, 302, 327, 327, 349, 349, 372, 372, 393, 393, 424, 424, 437, 437, 455, 455, 483, 483, 522, 522, 563, 563, 615, 615, 639, 639, 699, 699, 718, 718], "q = (1/2, 1/2, 1/2)": [91, 91, 100, 100, 130, 130, 137, 137, 139, 139, 149, 149, 156, 156, 189, 189, 197, 197, 205, 205, 222, 222, 228, 228, 247, 247, 263, 263, 311, 311, 318, 318, 333, 333, 371, 371, 372, 372, 403, 403, 408, 408, 423, 423, 468, 468, 492, 492, 523, 523, 611, 611, 624, 624, 632, 632, 686, 686, 706, 706], "q = (1/2, 0, 0)": [94, 98, 108, 110, 113, 115, 118, 129, 136, 148, 148, 150, 176, 179, 189, 196, 198, 199, 208, 212, 229, 238, 244, 247, 251, 256, 263, 264, 275, 281, 310, 316, 321, 335, 346, 355, 378, 383, 386, 388, 397, 398, 425, 428, 487, 487, 488, 496, 565, 570, 570, 578, 584, 585, 590, 593, 717, 719, 720, 722], "q = (1/2, 0, 1/2)": [94, 94, 102, 102, 121, 121, 128, 128, 134, 134, 147, 147, 176, 176, 196, 196, 199, 199, 221, 221, 226, 226, 235, 235, 254, 254, 266, 266, 292, 292, 301, 301, 331, 331, 351, 351, 381, 381, 392, 392, 396, 396, 426, 426, 477, 477, 504, 504, 553, 553, 569, 569, 585, 585, 619, 619, 715, 715, 716, 716], "q = (0, 1/2, 1/2)": [95, 95, 101, 101, 120, 120, 120, 120, 136, 136, 159, 159, 181, 181, 201, 201, 204, 204, 217, 217, 229, 229, 233, 233, 253, 253, 276, 276, 281, 281, 318, 318, 324, 324, 357, 357, 382, 382, 395, 395, 405, 405, 427, 427, 473, 473, 473, 473, 570, 570, 584, 584, 585, 585, 599, 599, 716, 716, 723, 723], "q = (0, 1/2, 0)": [97, 97, 100, 100, 122, 122, 134, 134, 145, 145, 162, 162, 169, 169, 182, 182, 193, 193, 208, 208, 225, 225, 239, 239, 265, 265, 274, 274, 285, 285, 316, 316, 333, 333, 346, 346, 381, 381, 403, 403, 418, 418, 423, 423, 451, 451, 488, 488, 550, 550, 583, 583, 599, 599, 619, 619, 713, 713, 717, 717], "q = (1/2, 1/2, 0)": [106, 106, 112, 112, 125, 125, 134, 134, 139, 139, 146, 146, 158, 158, 172, 172, 194, 194, 212, 212, 217, 217, 232, 232, 262, 262, 272, 272, 304, 304, 329, 329, 333, 333, 354, 354, 372, 372, 393, 393, 414, 414, 420, 420, 478, 478, 486, 486, 560, 560, 569, 569, 618, 618, 630, 630, 698, 698, 709, 709]}, "dispersion_cm-1": {"(ζ, 0, 0)": {"ζ = 0": [0, 0, 0, 99, 113, 132, 143, 145, 154, 157, 159, 164, 169, 188, 192, 197, 201, 210, 212, 215, 222, 225, 244, 256, 258, 262, 267, 275, 278, 286, 311, 312, 315, 317, 336, 366, 367, 372, 389, 391, 428, 431, 435, 435, 441, 466, 488, 507, 516, 523, 524, 613, 613, 617, 626, 636, 678, 709, 720, 724], "ζ = 1/4*": [66, 68, 108, 108, 117, 118, 132, 133, 144, 146, 150, 155, 174, 182, 185, 190, 195, 195, 211, 212, 226, 231, 245, 260, 262, 263, 269, 275, 278, 288, 301, 309, 319, 329, 337, 359, 375, 377, 391, 393, 405, 407, 431, 433, 461, 477, 490, 505, 537, 540, 541, 599, 601, 604, 613, 614, 703, 713, 719, 723], "ζ = 1/2": [94, 98, 108, 110, 113, 115, 118, 129, 136, 148, 148, 150, 176, 179, 189, 196, 198, 199, 208, 212, 229, 238, 244, 247, 251, 256, 263, 264, 275, 281, 310, 316, 321, 335, 346, 355, 378, 383, 386, 388, 397, 398, 425, 428, 487, 487, 488, 496, 565, 570, 570, 578, 584, 585, 590, 593, 717, 719, 720, 722]}, "(0, ζ, 0)": {"ζ = 0": [0, 0, 0, 100, 109, 135, 140, 146, 154, 157, 159, 163, 169, 188, 192, 196, 204, 207, 212, 213, 215, 222, 225, 258, 261, 262, 267, 269, 280, 286, 311, 315, 315, 317, 365, 366, 372, 384, 389, 398, 415, 431, 435, 435, 441, 448, 466, 506, 516, 523, 524, 611, 614, 623, 634, 644, 678, 709, 720, 726], "ζ = 1/4*": [54, 58, 99, 112, 118, 125, 131, 135, 151, 153, 156, 162, 163, 176, 183, 190, 194, 201, 210, 213, 220, 223, 239, 252, 255, 256, 278, 280, 284, 286, 315, 316, 321, 322, 353, 357, 376, 385, 393, 408, 412, 423, 431, 433, 442, 451, 475, 500, 526, 543, 548, 587, 614, 621, 624, 631, 696, 711, 718, 724], "ζ = 1/2": [97, 97, 100, 100, 122, 122, 134, 134, 145, 145, 162, 162, 169, 169, 182, 182, 193, 193, 208, 208, 225, 225, 239, 239, 265, 265, 274, 274, 285, 285, 316, 316, 333, 333, 346, 346, 381, 381, 403, 403, 418, 418, 423, 423, 451, 451, 488, 488, 550, 550, 583, 583, 599, 599, 619, 619, 713, 713, 717, 717]}, "(0, 0, ζ)": {"ζ = 0": [0, 0, 0, 99, 120, 132, 145, 146, 154, 157, 159, 169, 181, 188, 192, 197, 197, 212, 213, 215, 222, 225, 244, 253, 258, 262, 267, 273, 278, 287, 311, 312, 316, 317, 336, 367, 369, 372, 389, 398, 428, 431, 435, 435, 441, 466, 479, 488, 516, 523, 524, 613, 613, 617, 636, 643, 678, 709, 715, 720], "ζ = 1/4*": [38, 42, 71, 94, 108, 122, 138, 147, 156, 163, 167, 171, 180, 187, 188, 191, 195, 197, 208, 215, 223, 228, 245, 256, 259, 261, 264, 274, 280, 292, 303, 307, 322, 324, 339, 361, 369, 374, 390, 397, 425, 426, 435, 439, 445, 463, 480, 487, 522, 522, 531, 598, 614, 616, 637, 642, 686, 711, 712, 720], "ζ = 1/2": [71, 71, 80, 80, 120, 120, 134, 134, 154, 154, 175, 175, 180, 180, 184, 184, 198, 198, 209, 209, 231, 231, 240, 240, 261, 261, 272, 272, 289, 289, 302, 302, 327, 327, 349, 349, 372, 372, 393, 393, 424, 424, 437, 437, 455, 455, 483, 483, 522, 522, 563, 563, 615, 615, 639, 639, 699, 699, 718, 718]}}, "density_of_states": {"bin_width_cm-1": 40, "percent_of_modes": [0, 1, 7, 11, 10, 10, 8, 6, 7, 7, 7, 3, 3, 3, 4, 6, 0, 6, 0]}, "mean_frequency_cm-1": 337, "mean_frequency_by_element_cm-1": {"Ca": 215, "In": 181, "Sb": 245, "O": 419}, "debye_temperature_of_the_mean_frequency_K": 647, "widest_gap_cm-1": 34, "branch_groups": [{"branches": 56, "range_cm-1": [0, 644], "kinetic_energy_percent": {"O": 57, "Ca": 21, "In": 11, "Sb": 10}}, {"branches": 4, "range_cm-1": [678, 726], "kinetic_energy_percent": {"O": 95}}], "zero_point_energy_meV_per_atom": 62.7, "vibrational_free_energy_meV_per_atom": {"50 K": 63, "100 K": 61, "200 K": 52, "298 K": 36, "600 K": -53, "1000 K": -225}, "vibrational_entropy_J_per_K_mol_atoms": {"50 K": 1.0, "100 K": 4.5, "200 K": 12.8, "298 K": 19.9, "600 K": 35.1, "1000 K": 47.3}, "isochoric_heat_capacity_J_per_K_mol_atoms": {"50 K": 2.6, "100 K": 8.2, "200 K": 15.8, "298 K": 19.6, "600 K": 23.3, "1000 K": 24.3}, "isochoric_specific_heat_at_298_K_J_per_g_K": 0.475, "mean_on_site_force_constant_N_per_m": {"Ca": 127, "In": 275, "Sb": 587, "O": 195}, "rms_displacement_along_one_axis_at_298_K_Å": {"Ca": 0.082, "In": 0.061, "Sb": 0.053, "O": 0.084}, "rms_displacement_along_one_axis_at_0_K_Å": {"Ca": 0.048, "In": 0.032, "Sb": 0.028, "O": 0.057}, "rms_displacement_by_axis_at_298_K_Å": {"Ca": {"a": 0.081, "b": 0.077, "c": 0.087}, "In": {"a": 0.062, "b": 0.059, "c": 0.06}, "Sb": {"a": 0.054, "b": 0.052, "c": 0.054}, "O": {"a": 0.082, "b": 0.082, "c": 0.086}}}, "structure": {"cell": {"a": 5.521, "b": 5.712, "c": 9.638, "beta": 124.82}, "sites": [["Ca", "4e", 0.2336, 0.0548, 0.7485], ["In", "2a", 0, 0, 0], ["Sb", "2d", 0.5, 0, 0.5], ["O", "4e", 0.1559, 0.1899, 0.4479], ["O", "4e", 0.2557, 0.7121, 0.4407], ["O", "4e", 0.3677, 0.0422, 0.2613]], "relaxed_in": "r²SCAN", "starting_structure": "a calculated one from the Open Quantum Materials Database"}, "ground_state": {"method": "r²SCAN", "program": "dft", "energy_above_hull_meV_per_atom": 0, "magnetic_order": "none"}, "notes_on_the_results": {"notes": ["The zone's boundary is listed only where a wave doubles the cell. The softest mode there has 31% of its kinetic energy on In, 29% on Sb, 24% on O and 17% on Ca, and moves the atoms mostly along a."]}, "run_times": {"this_property": ["r²SCAN single point (20 atoms, 64 k-points): 20 s on 4 vCPUs (AMD EPYC).", "r²SCAN single point, 144 runs: from 5 s (20 atoms, 64 k-points) to 23 s (40 atoms, 32 k-points) on 16 vCPUs (AMD EPYC), summing to 39 min.", "r²SCAN DFPT permittivity and Born charges with their ground state (20 atoms, 36 k-points, further k-points of its own for the field's response): 19 s on 16 vCPUs (AMD EPYC).", "phonopy, phonon spectrum and thermal properties from given force constants (20 atoms): 5 s on 4 vCPUs (AMD EPYC).", "phonopy, phonon density of states from given force constants (20 atoms): 3 s on 4 vCPUs (AMD EPYC).", "phonopy, phonon dispersion from given force constants (20 atoms): 2 s on 4 vCPUs (AMD EPYC).", "Together these used 10 vCPU-hours."]}}